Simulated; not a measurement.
{"formula": "Hf3Cu2Zn7", "space_group": "R-3m", "property": "orbital make-up of the electronic states", "method": {"name": "r²SCAN, with Löwdin's projections of the states", "program": "our DFT code", "known_error": "In our tests on 61 crystals, our DFT code and VASP agreed within 0.05 eV on a centre and 1 point on a share nine times in ten, but another choice of orbitals often changes a share by 10 to 60% of itself, and typically moves a centre by 0.1 eV, or by 0.3 for an early metal's d and 0.7 for a metal's p."}, "notes": ["Our DFT code projects the states on free atoms' orbitals, made orthogonal by Löwdin's method, and our own script averages over energy, so counts and shares are approximate.", "A shell's centre is the mean energy of the middle 80% of its filled states, over all its element's atoms, and its marks are the means around their 10% and 90% points. Its count includes its share of the bonds, so a formally empty shell has one too.", "In our tests against measurement (in arXiv:1505.05245 and arXiv:2007.11150), r²SCAN put the d states of Zn and Cd 1.6 to 3.2 eV too high.", "Energies are from the Fermi level, and states are counted down to −12 eV, or −17 for Hf 5d and Zn 3d. A shell may have gaps between its marks, so its centre is a mean and needn't be a level. Weight in a distant band can pull a mark far out, and the centre too.", "Densities of states are of both spins, and are converged to about 5%, except beside narrow peaks and in dips. Those at the Fermi level are averaged over about 0.1 eV, so beside a steep edge they take in its tail.", "The rest of the states lies in shells that aren't named, such as most elements' outer s, or in no orbital, as between the atoms. Most metals' empty p shells aren't projected on, so their neighbours' counts and shares take in part of that weight.", "These states are calculated without spin–orbit coupling, which would split Hf 5d.", "The remaining notes are on the crystal's structure and ground state.", "r²SCAN can give a metal moments that are too large, or that the real one lacks, and can choose the wrong order."], "values": {"filled_shells": {"Hf 5d": {"electrons_per_atom": 3.6, "centre_eV": -1.9, "lower_mark_eV": -6.1, "upper_mark_eV": -0.3}, "Cu 3d": {"electrons_per_atom": 9.8, "centre_eV": -3.37, "lower_mark_eV": -4.3, "upper_mark_eV": -2.5}, "Zn 3d": {"electrons_per_atom": 9.9, "centre_eV": -7.53, "lower_mark_eV": -8.2, "upper_mark_eV": -7.0}}, "states_at_the_fermi_level_per_eV_per_atom": 0.47, "mean_states_per_eV_per_atom_in_ranges_from_the_fermi_level": {"−1.5 to 0 eV": 0.56, "−0.3 to 0 eV": 0.48, "0 to 0.3 eV": 0.46, "0 to 1.5 eV": 0.36}, "shares_at_the_fermi_level_percent": {"Hf 5d": 63, "Cu 3d": 3, "Zn 3d": 2, "the rest": 32}, "states_at_the_fermi_level_per_eV_per_atom_of_its_element": {"Hf 5d": 1.19, "Cu 3d": 0.093, "Zn 3d": 0.016}}, "structure": {"cell": {"a": 5.086, "c": 24.414}, "sites": [["Hf", "3a", 0, 0, 0], ["Hf", "6c", 0, 0, 0.1429], ["Cu", "6c", 0, 0, 0.3346], ["Zn", "3b", 0, 0, 0.5], ["Zn", "18h", 0.1639, 0.8361, 0.2513]], "relaxed_in": "r²SCAN", "starting_structure": "a calculated one from the Alexandria database"}, "ground_state": {"method": "r²SCAN", "program": "our DFT code", "energy_above_hull_meV_per_atom": 28, "magnetic_order": "ferromagnetic"}, "notes_on_the_results": {"notes": ["Within 1.5 eV of the Fermi level the density of states, per eV and atom and averaged over about 0.1 eV, is highest (0.68) at −0.70 eV. It stays above half of that from −1.93 to +0.78 eV, which reaches beyond those 1.5 eV. Within 1.5 eV of the Fermi level it is lowest (0.20) at +1.10 eV."]}, "run_times": {"this_property": ["Our DFT code, r²SCAN single point with density of states (12 atoms, 8×8×8 k-mesh, 15×15×15 k-mesh for the density of states, spin-polarised): 51 s on 16 vCPUs (AMD EPYC)."]}}